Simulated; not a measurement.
{"formula": "Pd4Au3Bi", "space_group": "I4/mmm", "property": "electric field gradients and quadrupole couplings", "method": {"name": "r²SCAN", "program": "our DFT code", "known_error": "These runs use's own PAW data, which differ from the ground state's."}, "notes": ["Spin–orbit coupling is left out, which can move the gradients at and beside Au and Bi. In our tests it moved some heavy elements' by next to nothing, and Bi's in Bi₂Se₃ by over half."], "caution": "Some of these results are doubtful; see the notes after them.", "structure": {"cell": {"a": 4.806, "c": 11.886}, "sites": [["Pd", "8g", 0, 0.5, 0.1257], ["Au", "2a", 0, 0, 0], ["Au", "4e", 0, 0, 0.243], ["Bi", "2b", 0, 0, 0.5]], "relaxed_in": "r²SCAN", "starting_structure": "a calculated one from the Alexandria database"}, "values": {"sites": {"Pd": {"Vzz_1e21_V_per_m2": 4.64, "asymmetry": 0.82, "isotope": "105Pd", "quadrupole_coupling_size_MHz": 74.1, "highest_NQR_line_MHz": 20.2}, "Au1": {"Vzz_1e21_V_per_m2": -9.12, "asymmetry": 0.0, "isotope": "197Au", "quadrupole_coupling_size_MHz": 121, "highest_NQR_line_MHz": 60.3}, "Au2": {"Vzz_1e21_V_per_m2": 2.03, "asymmetry": 0.0, "isotope": "197Au", "quadrupole_coupling_size_MHz": 26.9, "highest_NQR_line_MHz": 13.4}, "Bi": {"Vzz_1e21_V_per_m2": 11.7, "asymmetry": 0.0, "Vzz_axis": "along c (towards a neighbouring Au)", "isotope": "209Bi", "quadrupole_coupling_size_MHz": 120, "highest_NQR_line_MHz": 20.0}}}, "ground_state": {"method": "r²SCAN", "program": "our DFT code", "energy_above_hull_meV_per_atom": 15, "magnetic_order": "none"}, "notes_on_the_results": {"notes": ["The gradients are for atoms at rest. Vzz is the tensor's principal value of largest size. A coupling is the size of eQVzz/h, for the isotope's tabulated quadrupole moment Q (Stone, IAEA, INDC(NDS)-0833, 2021, and for Bi arXiv:2503.19488). A site's number counts its element's sites in the structure's order.", "By Löwdin's projections in our DFT code, Bi's p orbital along the axis of Vzz holds 1.01 electrons, and the two across it 1.07 each on average. These counts move charge from anions to cations, so they compare only between sites with like neighbours, and to about 0.03 electron. In our tests an imbalance of under 0.2 electron followed the gradient poorly.", "The gradient at Pd is what is left of large parts that cancel. In our repeats of gradients over 0.3 × 10²¹ V/m² that passed our other checks, our DFT code's and VASP's sizes differed by over a quarter at 3 of 36 sites of Pd.", "The gradient at Au1 and Au2 is less sure than the known error says. Those of linear gold(I) were 11 to 38% too small, and those of square-planar gold(III) up to 1.9 mm/s off, most of all where the measured one is near zero.", "At Pd, Au1 and Au2, a coarser mesh of k-points may change the gradient by up to a quarter, or by 0.04 × 10²¹ V/m² where it is small.", "Where the asymmetry is near 1, Vzz's sign and axis say little.", "The remaining notes are on the crystal's structure and ground state.", "The crystal's relaxation moved far from the starting structure."]}, "run_times": {"this_property": ["Our DFT code, r²SCAN single point with electric field gradients (8 atoms, 3,087 k-points): 43 s on 4 vCPUs (Intel Xeon).", "Our DFT code, r²SCAN single point with electric field gradients on a coarser k-mesh as a check (8 atoms, 1,600 k-points): 86 s on 4 vCPUs (Intel Xeon).", "Our DFT code, r²SCAN single point (8 atoms, 600 k-points): 20 s on 4 vCPUs (AMD EPYC).", "Together these used 9.9 vCPU-minutes."]}}